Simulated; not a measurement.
{"formula": "MgGa2O4", "space_group": "Imma", "property": "band gap", "method": {"name": "HSE06, without phonons or spin–orbit coupling, but for the values that name the coupling", "program": "dft"}, "caution": "The crystal's structure or ground state is in some doubt; see the notes after the results.", "values": {"band_gap_eV": 4.55, "gap_type": "direct", "valence_top_at": "Γ", "conduction_bottom_at": "Γ", "least_direct_gap_eV": 4.55, "band_gap_with_spin_orbit_eV": 4.55}, "structure": {"cell": {"a": 5.814, "b": 5.898, "c": 8.241}, "sites": [["Mg", "4c", 0.25, 0.25, 0.25], ["Ga", "4a", 0, 0, 0], ["Ga", "4e", 0, 0.25, 0.6347], ["O", "8h", 0, 0.009, 0.2375], ["O", "8i", 0.2359, 0.25, 0.0003]], "relaxed_in": "r²SCAN", "starting_structure": "a calculated one from the Materials Project"}, "ground_state": {"method": "r²SCAN", "program": "dft", "energy_above_hull_meV_per_atom": 6, "band_gap_eV": 3.45, "magnetic_order": "none"}, "notes_on_the_results": {"notes": ["Spin–orbit coupling doesn't change the gap in r²SCAN on this structure, and so is taken not to change HSE06's.", "The remaining notes are on the crystal's structure and ground state.", "The crystal lies 6 meV per atom above another structure of this formula, one from OQMD in space group P4_122."], "on_the_method": {"known_error": "In our tests on crystals other than halides to which it gave 4 to 6 eV, HSE06 missed 14 measured band gaps by 0.4 eV on average, nearly always too narrow, and 28 edges of absorption by as much, either way."}}, "run_times": {"this_property": ["HSE06 single point with band energies (14 atoms, 48 k-points, bands at 4 k-points): 15 s on 16 vCPUs (AMD EPYC).", "r²SCAN+SOC single point with band energies (14 atoms, 4×4×4 k-mesh, with a search for the band edges over many further k-points): 6 s on 16 vCPUs (AMD EPYC).", "Together these used 5.6 vCPU-minutes.", "Of these, the runs added for a study of the band edges with spin–orbit coupling (methods run: r²SCAN+SOC) used 96 vCPU-seconds.", "A calculation may also rest on runs that weren't added for it."]}}